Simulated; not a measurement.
{"material": "amorphous Al₅₆Lu₃₃Si₁₁ oxide", "nominal_atomic_percent": {"Al": 21.92, "Lu": 12.92, "O": 60.86, "Si": 4.31}, "how_its_cells_were_made": "The learned potential PET-MAD-S 1.6 cooled 6 melts of about 100 atoms (starting temperature 3500 to 4000 K) at 76 to 89 K/ps, with its pressure corrected to DFT's, to 45% of their starting temperature, and then to 300 K in a few ps. VASP, in r²SCAN+rVV10 without spin, then relaxed each glass's atoms and volume at 0 K. Springs kept the hot anions from pairing. So fast a quench leaves more disorder than a real glass has, and the composition may really crystallise or unmix.", "cell": "Number 3 of 6. One cell's values scatter about the glass's.", "atoms_in_the_cell": {"Al": 21, "Lu": 13, "O": 61, "Si": 5}, "structure": {"method": "A learned potential's quench, last relaxed in r²SCAN+rVV10 by our DFT code.", "cubic_cell_side_angstrom": 10.625, "positions_angstrom": {"Al": [[3.14, 6.36, 5.46], [4.46, 5.03, 9.91], [1.48, 3.84, 5.14], [6.71, 1.27, 8.77], [6.85, 6.01, 5.2], [5.2, 6.58, 7.7], [5.23, 7.48, 3.48], [5.04, 0.69, 2.94], [3.03, 6.33, 1.04], [2.31, 2.18, 2.79], [7.91, 9.97, 0.17], [8.88, 4.21, 0.69], [1.51, 8.83, 6.52], [9.97, 0.34, 9.17], [5.35, 9.4, 8.83], [8.0, 0.81, 3.62], [10.05, 1.66, 1.54], [1.87, 9.29, 9.63], [2.21, 6.53, 8.36], [1.42, 3.63, 0.25], [8.78, 2.38, 6.82]], "Lu": [[9.86, 7.14, 9.58], [8.57, 3.84, 3.94], [3.29, 1.47, 9.97], [10.17, 5.83, 6.29], [0.19, 0.45, 4.63], [4.7, 3.76, 3.79], [6.79, 7.13, 0.41], [0.24, 9.16, 1.65], [0.55, 5.68, 2.94], [8.39, 8.05, 3.65], [1.46, 1.77, 7.43], [7.41, 4.62, 8.32], [6.15, 9.65, 5.93]], "O": [[0.57, 6.01, 8.25], [1.44, 9.57, 3.51], [5.79, 6.1, 9.33], [4.16, 8.91, 3.5], [8.2, 9.35, 6.14], [2.29, 9.79, 0.86], [2.39, 3.78, 3.6], [8.69, 7.11, 7.7], [8.73, 2.12, 2.63], [3.67, 1.48, 3.62], [8.48, 5.51, 10.15], [3.82, 9.69, 9.7], [3.67, 1.69, 7.82], [8.56, 1.71, 5.16], [0.87, 8.08, 10.47], [0.79, 2.25, 5.46], [6.62, 4.66, 4.12], [5.74, 2.3, 2.28], [5.9, 0.07, 7.81], [10.52, 8.15, 6.17], [10.46, 4.4, 4.55], [10.19, 7.52, 2.81], [6.43, 9.05, 10.14], [6.64, 7.43, 2.45], [9.19, 4.93, 2.21], [2.56, 2.52, 1.1], [7.48, 3.18, 0.36], [4.33, 6.08, 4.21], [1.27, 0.28, 9.21], [4.65, 3.97, 8.51], [1.92, 3.04, 9.33], [4.23, 7.81, 0.96], [6.36, 0.19, 4.04], [7.29, 2.55, 7.81], [10.32, 3.12, 0.52], [3.09, 6.16, 9.79], [9.92, 0.23, 0.47], [2.09, 8.32, 8.1], [8.95, 4.15, 6.86], [0.72, 1.41, 2.7], [1.57, 5.71, 5.29], [8.67, 8.39, 0.53], [6.27, 7.72, 4.92], [4.69, 10.54, 1.42], [5.64, 1.66, 10.17], [6.35, 5.66, 6.81], [8.55, 6.32, 4.92], [2.59, 8.07, 5.28], [8.12, 0.43, 9.4], [5.3, 8.29, 7.51], [2.32, 7.2, 2.64], [9.94, 1.54, 7.84], [3.55, 6.24, 7.16], [1.53, 5.22, 1.04], [4.42, 5.11, 1.04], [9.15, 10.11, 3.42], [7.28, 0.52, 1.35], [2.49, 3.68, 6.69], [9.8, 9.27, 8.45], [4.86, 3.27, 5.84], [1.38, 10.5, 6.3]], "Si": [[2.59, 8.49, 3.66], [9.21, 8.55, 7.11], [6.57, 1.95, 0.91], [3.99, 3.18, 7.18], [3.85, 9.37, 0.77]]}}, "density": {"method": "The volume that VASP's r²SCAN+rVV10 gave after the learned potential's quench.", "known_error": "It was 4% from the measured density (root mean square) in 45 oxide glasses and dense films.", "g_per_cm3": 5.48}, "thermal_conductivity": {"method": "Calculated by the harmonic theory of Allen and Feldman, in r²SCAN+rVV10 without spin, by our plane-wave PAW DFT code. That relaxed the cell's atoms again at its volume, to 0.003 eV/Å, and found its force constants by perturbation theory, at 500 eV and Γ. They were interpolated to 4×4×4 wavevectors, with the long-ranged forces of the Born charges. A mode's diffusivity sums its couplings to the others by the heat flux, and we gave that sum's delta function a Gaussian's standard deviation of 1.3 meV, which is four spacings of the lower half of the modes. The modes have Bose–Einstein statistics, and the structure is frozen at every temperature. Anharmonicity, the long free paths of sound waves, any electrons' heat and a film's interfaces are left out.", "known_error": "It usually reads low, and it failed its check on films. For about 55 bulk oxide glasses at room temperature, it gave a median 0.8 of the measured value, and 0.65 to 1.1 for eight in ten. About a quarter of those were measured as diffusivities, which we multiplied by our own heat capacities. For 19 oxide and nitride films the median was 0.8 too, but that range was 0.5 to 1.6, and it predicted the changes between one laboratory's films no better than assuming none. In–Zn and In–Ga–Zn oxides read 0.45 to 0.75, and no oxide of Hf or Zr could be checked. Other temperatures are nearly unchecked, and the cold values can be much lower still, as Si₃N₄'s was at 100 K.", "at_300_k_w_per_m_k": 0.769, "along_x_y_and_z_at_300_k_w_per_m_k": [0.806, 0.695, 0.807], "by_temperature_w_per_m_k": {"100 K": 0.346, "150 K": 0.5, "200 K": 0.617, "250 K": 0.705, "300 K": 0.769, "400 K": 0.854, "500 K": 0.903, "600 K": 0.933}}, "dielectric_response": {"method": "Perturbation theory in r²SCAN+rVV10 by our DFT code, on a shifted 2×2×2 mesh, with the ions' part from the harmonic modes at Γ. One soft mode can dominate that part in a cell.", "known_error": "These weren't themselves checked against measurements. In 356 oxide cells both constants were a median 2% above those of a method in VASP, whose static constant erred by about 25% against measured oxides. That one was 1.6 to 1.8 times too high for five of nine films with much La or Zr, and only 0.4 to 0.6 of the four highest measured constants, those of Nb₂O₅, SrTa₂O₆, LaLuO₃ and a bismuth borate.", "electronic_dielectric_constant": 3.14, "static_dielectric_constant": 11.1, "mean_born_charges_e": {"Al": 2.77, "Lu": 3.51, "O": -1.96, "Si": 3.21}}, "run_times": ["r²SCAN+rVV10 relaxation, perturbation theory with a field and Allen–Feldman sums in our DFT code (100 atoms): 607 s on 16 vCPUs (AMD EPYC)."]}